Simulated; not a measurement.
{"formula": "Sc4CBi2", "space_group": "I4/mmm", "property": "relaxed structure and formation energy", "method": {"name": "r²SCAN", "program": "dft", "known_error": "On compounds other than oxides and halides in our tests, it missed measured formation enthalpies by 0.06 eV per atom and volumes by 1.6% on average. Its competing phases and elements may have used one too. Put on one zero, their energies agreed within 0.13 meV per atom in nine of ten, but about one magnetic run in fifty ended in another state."}, "notes": ["A learned potential took the relaxation's first steps, and DFT finished it. No distortion of lower symmetry was looked for, except any that an order of spins or orbitals brings, so the crystal may be unstable against one.", "The values with spin–orbit coupling rest on a further run, with no atom moved and the spins started along c. All the others leave it out. In our tests on four compounds of Pb, formation energies lay 0.12 eV per atom below measured enthalpies on average without the coupling, and 0.03 below with it.", "The hull is built from a list of measured and predicted phases of these elements, in the same method. Most of those were relaxed by a learned potential and then loosely by DFT, which in a few left the potential's cell as it was.", "In our tests the cohesive energies of 22 transition metals missed by 0.4 eV per atom on average, and a compound carries its elements' errors in proportion.", "Without spin–orbit coupling, which lowers free atoms of Tl, Pb, Bi and Po, the cohesive energy is too high.", "The states at the Fermi level are averaged over about 0.1 eV.", "A label such as Sc1 counts that element's sites, in the structure's order.", "Our list of phases has no other structure of this formula, so none was compared."], "caution": "Some of these results are doubtful; see the notes after them.", "structure": {"cell": {"a": 4.503, "c": 15.111}, "sites": [["Sc", "4c", 0, 0.5, 0], ["Sc", "4e", 0, 0, 0.1494], ["C", "2a", 0, 0, 0], ["Bi", "4e", 0, 0, 0.3529]], "relaxed_in": "r²SCAN", "before_relaxation": {"source": "a calculated one from the Open Quantum Materials Database", "space_group": "I4/mmm", "cell": {"a": 4.52, "c": 15.138}, "sites": [["Sc", "4c", 0, 0.5, 0], ["Sc", "4e", 0, 0, 0.148], ["C", "2a", 0, 0, 0], ["Bi", "4e", 0, 0, 0.3521]]}}, "values": {"formation_energy_eV_per_atom": -0.828, "energy_above_hull_meV_per_atom": 0, "cohesive_energy_eV_per_atom": 4.87, "band_gap_eV": 0.0, "states_at_fermi_level_per_eV_per_atom": 0.72, "unenhanced_sommerfeld_coefficient_mJ_per_K2_per_mol_of_atoms": 1.7, "density_g_per_cm3": 6.61, "volume_Å3_per_atom": 21.89, "magnetic_order": "ferromagnetic", "kind_of_order_is_decided_in_this_method": false, "net_moment_μB_per_formula_unit": 1.15, "formation_energy_with_spin_orbit_eV_per_atom": -0.803, "band_gap_with_spin_orbit_eV": 0.0, "states_at_fermi_level_with_spin_orbit_per_eV_per_atom": 0.71, "dimensions_of_bonding": 3, "is_polar": false, "nearest_neighbours_Å": {"Sc–C": 2.25, "Sc–Bi": 3.07}, "neighbours": {"Sc1": "2 C at 2.25 Å (180° apart), 4 Bi at 3.16 Å and 8 Sc (4 at 3.18 and 4 at 3.19 Å)", "Sc2": "1 C at 2.26 Å, 5 Bi (1 at 3.07 and 4 at 3.18 Å) and 4 Sc at 3.19 Å", "C": "6 Sc (4 at 2.25 and 2 at 2.26 Å) [CSc₆ octahedron]", "Bi": "9 Sc (1 at 3.07, 4 at 3.16 and 4 at 3.18 Å)"}, "lowest_mixture_of_other_formulas": [{"formula": "Sc10C3Bi4", "space_group": "I4/mmm", "share_of_atoms": 0.809, "formation_energy_eV_per_atom": -0.791, "structure_is_from": "Alexandria"}, {"formula": "ScBi", "space_group": "P6_3/mmc", "share_of_atoms": 0.191, "formation_energy_eV_per_atom": -0.85, "structure_is_from": "our own calculations"}], "energy_above_that_mixture_meV_per_atom": -26}, "notes_on_the_results": {"notes": ["The formation energy is relative to hcp Sc (ferromagnetic in r²SCAN, unlike the real metal; the moments lower it by about 40 meV per atom), graphite and rhombohedral Bi.", "The relaxed crystal is itself among the listed phases, one from OQMD.", "The magnetic order is undecided, since the lowest states are too close to rank with confidence. DFT often gives a metal weak moments that the real one lacks, so this one's may not be real."]}, "run_times": {"relaxation_and_ground_state": ["The learned potential PET-MAD, first guess at the structure, which DFT may not use (7 atoms): 13 s on 4 vCPUs (AMD EPYC).", "r²SCAN single point, 14 runs: from 8 s (7 atoms, 243 k-points, light settings) to 32 s (7 atoms, 576 k-points, spin-polarised) on 4 vCPUs (AMD EPYC), summing to 3.9 min.", "r²SCAN single point, 4 runs (14 atoms, spin-polarised, light settings): from 13 s (128 k-points) to 17 s (144 k-points) on 16 vCPUs (AMD EPYC), summing to 62 s.", "r²SCAN relaxation, 3 runs (7 atoms): from 11 s (576 k-points, 5 steps) to 17 s (243 k-points, spin-polarised, 5 steps) on 16 vCPUs (AMD EPYC), summing to 43 s.", "r²SCAN relaxation (7 atoms, 243 k-points, 4 steps): 15 s on 4 vCPUs (AMD EPYC).", "r²SCAN single point with band energies (7 atoms, 576 k-points, bands at 172 k-points, spin-polarised): 18 s on 16 vCPUs (AMD EPYC).", "r²SCAN single point with density of states (7 atoms, 147 k-points, 1,176-point k-mesh for the density of states, spin-polarised): 14 s on 16 vCPUs (AMD EPYC).", "r²SCAN+SOC single point with density of states (7 atoms, 147 k-points, 1,176-point k-mesh for the density of states): 58 s on 16 vCPUs (AMD EPYC).", "Together these used 69 vCPU-minutes."]}}